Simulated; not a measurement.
{"formula": "CaSi3", "space_group": "I4/mmm", "property": "surface energy and work function", "of": {"face": "(1 0 1)", "termination": "half a plane of Si, with Ca at 1.08 Å beneath it as cut"}, "method": {"name": "r²SCAN on a slab", "program": "dft", "known_error": "In our r²SCAN tests, work functions were 0.2 eV too low on average and up to 0.7 (37 faces of 16 crystals), and five elements' mean surface energies within 21% of measurement; compounds' are untested."}, "notes": ["The surface stress is rough: in our test on one face of a metal, it went from 0.8 to 1.9 N/m with the mesh and the thickness.", "The cut leaves half of one plane on each side, and a face that ends in a whole plane can have very different values.", "The cut breaks 28.8 Ca–Si (3.09 to 3.29 Å), 8.2 Si–Si (2.55 Å) and 4.1 Ca–Ca (3.70 Å) bonds per nm², for the two new faces together.", "The slab is bare and stoichiometric. A learned potential (PET-OMat) chose its cut and starting positions, from which r²SCAN relaxed it. A reconstruction may have been missed, and no other thickness was tried."], "values": {"surface_energy_J_per_m2": 0.79, "work_function_eV": 3.91, "tensile_surface_stress_averaged_over_directions_N_per_m": 0.5, "outer_atoms_move_out_from_slab_middle_A": {"Si": -0.08}}, "structure": {"cell": {"a": 7.215, "c": 11.397}, "sites": [["Ca", "4d", 0, 0.5, 0.25], ["Ca", "4e", 0, 0, 0.177], ["Si", "8i", 0.3353, 0, 0], ["Si", "16m", 0.188, 0.188, 0.3959]], "relaxed_in": "r²SCAN", "starting_structure": "a calculated one from the Materials Project", "slab": {"atoms": 64, "thickness_A": 12.2, "surface_cell": {"a": 7.65, "b": 12.75, "gamma": 93.8}}}, "ground_state": {"method": "r²SCAN", "program": "dft", "energy_above_hull_meV_per_atom": 163, "magnetic_order": "none"}, "notes_on_the_results": {"notes": ["Another cut of this face gives 0.81 J/m², as the mean of its two sides."]}, "run_times": {"this_property": ["The learned potential PET-OMat, first guess at the structure, which DFT may not use (16 atoms): 8 s on 4 vCPUs (AMD EPYC).", "The learned potential PET-OMat, screening and relaxations of candidate slabs, 3 runs (at most 112 atoms): from 36 s (1 face) to 4.4 min (12 faces) on 16 vCPUs (AMD EPYC), summing to 5.7 min.", "r²SCAN relaxation in a fixed cell, 5 runs (cell with vacuum): from 32 s (32 atoms, 25 k-points, 5 steps) to 60 s (64 atoms, 15 k-points, 6 steps) on 16 vCPUs (Intel Xeon), summing to 3.8 min.", "r²SCAN single point, 9 runs: from 26 s (32 atoms, 64 k-points, cell with vacuum) to 1.9 min (32 atoms, 440 k-points) on 16 vCPUs (Intel Xeon), summing to 8.4 min.", "Together these used 4.8 vCPU-hours.", "These runs were for 5 cuts of its faces together."]}}